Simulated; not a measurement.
{"formula": "Mn2RuGe", "space_group": "F-43m", "property": "relaxed structure and formation energy", "method": {"name": "r²SCAN", "program": "dft", "known_error": "On magnetic metals in our tests, it missed measured formation enthalpies by 0.08 eV per atom and volumes by 2% on average. Its competing phases and elements may have used any of our builds. Put on one zero, their energies agreed within 0.13 meV per atom in nine of ten, but about one magnetic run in fifty ended in another state."}, "notes": ["A learned potential took the relaxation's first steps, and DFT finished it. No distortion of lower symmetry was looked for, except any that an order of spins or orbitals brings, so the crystal may be unstable against one.", "The hull is built from a list of measured and predicted phases of these elements, in the same method. Most of those were relaxed by a learned potential and then loosely by DFT, which in a few left the potential's cell as it was.", "In our tests the cohesive energies of 22 transition metals missed by 0.4 eV per atom on average, and a compound carries its elements' errors in proportion.", "The states at the Fermi level are averaged over about 0.1 eV.", "A label such as Mn1 counts that element's sites, in the structure's order.", "The formation energy is relative to antiferromagnetic δ-Mn (lower in r²SCAN than its usual form), hcp Ru and diamond Ge.", "Our list of phases has no other structure of this formula, so none was compared.", "The relaxed crystal is itself among the listed phases, one from the Materials Project.", "r²SCAN can give a metal moments that are too large, or that the real one lacks, and can choose the wrong order.", "r²SCAN's large moments on Mn made several metals' volumes over 5% too large in our tests."], "caution": "Some of these results are doubtful; see the notes after them.", "values": {"formation_energy_eV_per_atom": -0.218, "energy_above_hull_meV_per_atom": 35, "cohesive_energy_eV_per_atom": 4.38, "band_gap_eV": 0.0, "states_at_fermi_level_per_eV_per_atom": 0.64, "unenhanced_sommerfeld_coefficient_mJ_per_K2_per_mol_of_atoms": 1.51, "density_g_per_cm3": 8.71, "volume_Å3_per_atom": 13.51, "magnetic_order": "antiferromagnetic", "kind_of_order_is_decided_in_this_method": true, "net_moment_μB_per_formula_unit": 0.0, "dimensions_of_bonding": 3, "is_polar": false, "nearest_neighbours_Å": {"Mn–Ge": 2.6, "Mn–Ru": 2.6}, "neighbours": {"Mn1": "4 Ge at 2.60 Å, 4 Mn at 2.60 Å and 6 Ru at 3.00 Å", "Mn2": "4 Ru at 2.60 Å, 4 Mn at 2.60 Å and 6 Ge at 3.00 Å", "Ru": "10 Mn (4 at 2.60 and 6 at 3.00 Å) and 4 Ge at 2.60 Å", "Ge": "10 Mn (4 at 2.60 and 6 at 3.00 Å) and 4 Ru at 2.60 Å"}, "lowest_mixture_of_other_formulas": [{"formula": "Mn5Ge2", "space_group": "Ibam", "share_of_atoms": 0.467, "formation_energy_eV_per_atom": -0.169, "structure_is_from": "the Materials Project"}, {"formula": "Ru2MnGe", "space_group": "Fm-3m", "share_of_atoms": 0.467, "formation_energy_eV_per_atom": -0.352, "structure_is_from": "the Materials Project"}, {"formula": "Mn3Ru", "space_group": "P4/mmm", "share_of_atoms": 0.067, "formation_energy_eV_per_atom": -0.151, "structure_is_from": "our own calculations"}], "energy_above_that_mixture_meV_per_atom": 35}, "structure": {"cell": {"a": 6.002}, "sites": [["Mn", "4a", 0, 0, 0], ["Mn", "4c", 0.25, 0.25, 0.25], ["Ru", "4b", 0.5, 0.5, 0.5], ["Ge", "4d", 0.75, 0.75, 0.75]], "relaxed_in": "r²SCAN", "before_relaxation": {"source": "a calculated one from the Materials Project", "space_group": "F-43m", "cell": {"a": 6.008}, "sites": [["Mn", "4a", 0, 0, 0], ["Mn", "4c", 0.25, 0.25, 0.25], ["Ru", "4b", 0.5, 0.5, 0.5], ["Ge", "4d", 0.75, 0.75, 0.75]]}}, "notes_on_the_results": {"notes": ["In a separate calculation of its elastic constants at 0 K, a strain lowered the structure's energy, so it came out mechanically unstable. These values are for it undistorted.", "In its magnetic order, a distortion strains the crystal by up to 0.6% and shifts atoms by up to 0.04 Å, which is averaged out in the structure that is given."]}, "run_times": {"relaxation_and_ground_state": ["r²SCAN single point (4 atoms, 6×6×6 k-mesh, spin-polarised): 4 s on 4 vCPUs (Intel Xeon 6975P-C).", "r²SCAN relaxation, 2 runs (4 atoms, spin-polarised): 8 s (9×9×9 k-mesh, 6 steps) and 25 s (16×16×16 k-mesh, 4 steps) on 4 vCPUs.", "r²SCAN single point, 12 runs (spin-polarised): from 6 s (4 atoms, 8×8×8 k-mesh, light settings) to 37 s (16 atoms, 128 k-points, light settings) on 4 vCPUs (AMD EPYC), summing to 3.5 min.", "r²SCAN relaxation, 2 runs (8 atoms, 392 k-points, spin-polarised, 6 steps): 11 to 16 s each on 16 vCPUs (AMD EPYC).", "r²SCAN single point with band energies (8 atoms, 864 k-points, bands at 213 k-points, spin-polarised): 22 s on 16 vCPUs (AMD EPYC).", "Together these used 30 vCPU-minutes."]}}